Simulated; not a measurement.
{"formula": "C4H6ClN3O4", "space_group": "P2_1/c", "property": "electric field gradients and quadrupole couplings", "method": {"name": "r²SCAN+rVV10", "program": "dft", "known_error": "In our tests on 74 crystals, 83 quadrupole couplings of various elements lay typically 10% from the measured ones, and within 25% four times in five, though small ones can be far off."}, "notes": ["The gradients are for atoms at rest. Vzz is the tensor's principal value of largest size. A coupling is the size of eQVzz/h, for the isotope's tabulated quadrupole moment Q (Stone, IAEA, INDC(NDS)-0833, 2021). A site's number counts its element's sites in the structure's order.", "Our tests had no ²H, and no ¹⁴N in a molecule. Where water or a CH₃, NH₃ or NH₄ group turns, a measured coupling is an average, and can be far smaller.", "The remaining notes are on the crystal's structure and ground state.", "In a crystal of molecules, the gap in r²SCAN+rVV10 was typically 35 to 45% narrower than by G₀W₀ in our tests."], "caution": "Some of these results are doubtful; see the notes after them.", "structure": {"cell": {"a": 5.293, "b": 8.834, "c": 15.558, "beta": 107.55}, "sites": [["C", "4e", 0.0535, 0.1591, 0.1033], ["C", "4e", 0.1212, 0.1708, 0.0254], ["C", "4e", 0.151, 0.7466, 0.889], ["C", "4e", 0.2021, 0.6393, 0.0274], ["H", "4e", 0.0439, 0.2257, 0.4023], ["H", "4e", 0.1518, 0.0809, 0.1561], ["H", "4e", 0.2157, 0.7513, 0.8292], ["H", "4e", 0.2742, 0.1048, 0.0103], ["H", "4e", 0.2797, 0.5354, 0.1503], ["H", "4e", 0.4692, 0.0233, 0.5802], ["O", "4e", 0.1925, 0.2656, 0.8126], ["O", "4e", 0.1872, 0.0168, 0.7554], ["O", "4e", 0.4363, 0.673, 0.7265], ["O", "4e", 0.4654, 0.0764, 0.9018], ["N", "4e", 0.0075, 0.7303, 0.0388], ["N", "4e", 0.2745, 0.6479, 0.9516], ["N", "4e", 0.317, 0.5394, 0.09], ["Cl", "4e", 0.3537, 0.1326, 0.8106]], "relaxed_in": "r²SCAN+rVV10", "starting_structure": "a measured one from the Crystallography Open Database"}, "values": {"sites": {"C1": {"Vzz_1e21_V_per_m2": 2.21, "asymmetry": 0.26}, "C2": {"Vzz_1e21_V_per_m2": -4.19, "asymmetry": 0.87}, "C3": {"Vzz_1e21_V_per_m2": 4.9, "asymmetry": 0.52}, "C4": {"Vzz_1e21_V_per_m2": 2.22, "asymmetry": 0.85}, "H1": {"Vzz_1e21_V_per_m2": 2.71, "asymmetry": 0.2, "isotope": "2H", "quadrupole_coupling_size_MHz": 0.187, "highest_NQR_line_MHz": 0.15}, "H2": {"Vzz_1e21_V_per_m2": 2.87, "asymmetry": 0.06, "isotope": "2H", "quadrupole_coupling_size_MHz": 0.198, "highest_NQR_line_MHz": 0.152}, "H3": {"Vzz_1e21_V_per_m2": 2.69, "asymmetry": 0.04, "isotope": "2H", "quadrupole_coupling_size_MHz": 0.186, "highest_NQR_line_MHz": 0.141}, "H4": {"Vzz_1e21_V_per_m2": 2.72, "asymmetry": 0.04, "isotope": "2H", "quadrupole_coupling_size_MHz": 0.188, "highest_NQR_line_MHz": 0.143}, "H5": {"Vzz_1e21_V_per_m2": 3.21, "asymmetry": 0.19, "isotope": "2H", "quadrupole_coupling_size_MHz": 0.222, "highest_NQR_line_MHz": 0.177}, "H6": {"Vzz_1e21_V_per_m2": 2.85, "asymmetry": 0.2, "isotope": "2H", "quadrupole_coupling_size_MHz": 0.197, "highest_NQR_line_MHz": 0.157}, "O1": {"Vzz_1e21_V_per_m2": 19.8, "asymmetry": 0.07, "isotope": "17O", "quadrupole_coupling_size_MHz": 12.3, "highest_NQR_line_MHz": 3.68}, "O2": {"Vzz_1e21_V_per_m2": 19.6, "asymmetry": 0.03, "isotope": "17O", "quadrupole_coupling_size_MHz": 12.1, "highest_NQR_line_MHz": 3.63}, "O3": {"Vzz_1e21_V_per_m2": 19.5, "asymmetry": 0.01, "isotope": "17O", "quadrupole_coupling_size_MHz": 12.0, "highest_NQR_line_MHz": 3.61}, "O4": {"Vzz_1e21_V_per_m2": 19.6, "asymmetry": 0.0, "isotope": "17O", "quadrupole_coupling_size_MHz": 12.1, "highest_NQR_line_MHz": 3.63}, "N1": {"Vzz_1e21_V_per_m2": -4.27, "asymmetry": 0.66, "isotope": "14N", "quadrupole_coupling_size_MHz": 2.11, "highest_NQR_line_MHz": 1.93}, "N2": {"Vzz_1e21_V_per_m2": -7.84, "asymmetry": 0.2, "isotope": "14N", "quadrupole_coupling_size_MHz": 3.88, "highest_NQR_line_MHz": 3.11}, "N3": {"Vzz_1e21_V_per_m2": -6.51, "asymmetry": 0.51, "isotope": "14N", "quadrupole_coupling_size_MHz": 3.22, "highest_NQR_line_MHz": 2.82}, "Cl": {"Vzz_1e21_V_per_m2": 0.43, "asymmetry": 0.83, "Vzz_axis": "at 89° to its shortest bond (to O)", "isotope": "35Cl", "quadrupole_coupling_size_MHz": 0.851, "highest_NQR_line_MHz": 0.471}}}, "ground_state": {"method": "r²SCAN+rVV10", "program": "dft", "energy_above_hull_meV_per_atom": 604, "magnetic_order": "none"}, "notes_on_the_results": {"notes": ["By Löwdin's projections, Cl's p orbital along the axis of Vzz holds 1.01 electrons, and the two across it 1.01 each on average. These counts move charge from anions to cations, so they compare only between sites with like neighbours, and to about 0.03 electron. In our tests an imbalance of under 0.2 electron followed the gradient poorly.", "Where the asymmetry is near 1, Vzz's sign and axis say little.", "The remaining notes are on the crystal's structure and ground state.", "Its volume ends 7% smaller than in the measured structure from which it began. The calculation leaves out thermal and zero-point expansion."]}, "run_times": {"this_property": ["r²SCAN+rVV10 single point with electric field gradients (72 atoms, 60 k-points): 38 s on 16 vCPUs (Intel Xeon).", "r²SCAN+rVV10 single point (72 atoms, 60 k-points): 55 s on 16 vCPUs (Intel Xeon).", "Together these used 25 vCPU-minutes."]}}